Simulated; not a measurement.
{"formula": "Cr3PdN", "space_group": "P-4m2", "property": "magnetic moments under pressure", "method": {"name": "r²SCAN, from cells of slightly less and more volume with the shape and atoms relaxed, at 0 K", "program": "dft", "known_error": "In our tests of r²SCAN on three strongly magnetic metals, the net moment's fall with pressure was within 12% of the measured one in two of them, but three times too small in YFe₂, and in 29 crystals whose d ln m/d ln V was 1 or more, another meta-GGA found no magnetic order in half, and typically differed by a factor of two in the rest."}, "notes": ["r²SCAN can give V, Cr or Mn moments that are too large, or that the real metal lacks, and may then make it far too soft. In one test, on ten metals in which a third or more of the atoms were of those elements and had at least 1 μB, three bulk moduli were 24 to 43% below the measured ones, and the rest within 18%.", "The remaining notes are on the crystal's structure and ground state.", "A non-collinear magnetic order, of which none was calculated, may be lower.", "r²SCAN can give a metal moments that are too large, or that the real one lacks, and can choose the wrong order.", "r²SCAN's large moments on Cr made several metals' volumes over 5% too large in our tests.", "r²SCAN puts the magnetic metals Cr, Fe and Co too low in energy beside many of their compounds, so this crystal's energy above the hull may be too high."], "values": {"log_moment_slope_with_log_volume": 0.92, "hydrostatic_bulk_modulus_GPa": 147}, "structure": {"cell": {"a": 3.943, "c": 4.037}, "sites": [["Cr", "1a", 0, 0, 0], ["Cr", "2g", 0, 0.5, 0.4733], ["Pd", "1b", 0.5, 0.5, 0], ["N", "1d", 0, 0, 0.5]], "relaxed_in": "r²SCAN", "starting_structure": "a calculated one from the Materials Project"}, "ground_state": {"method": "r²SCAN", "program": "dft", "energy_above_hull_meV_per_atom": 24, "magnetic_order": "antiferromagnetic"}, "notes_on_the_results": {"notes": ["With 2% less and more volume (steps of 0.02 in ln V), and the shape and atoms relaxed, in the same magnetic order, the pressure changes by +3.08 and −2.81 GPa, which is a bulk modulus of 147 GPa. Each 1% of volume changes a by 0.33% and c by 0.34%.", "The integral of the spin density's size, which is 1.94 μB per atom, changes by −1.89% when squeezed and by +1.81% when stretched, so d ln m/d ln V is 0.92.", "The remaining notes are on the crystal's structure and ground state.", "The crystal's relaxation began in space group Pm-3m with 5 atoms in the primitive cell, and didn't keep that symmetry."]}, "run_times": {"this_property": ["r²SCAN relaxation in a fixed cell, 5 runs (10 atoms, 726 k-points, spin-polarised): from 14 s (1 step) to 26 s (2 steps) on 16 vCPUs (AMD EPYC), summing to 84 s."]}}